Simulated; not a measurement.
{"material": "amorphous SiO₂/largely crystalline HfO₂ with an oxide layer of Sc, at 3.6×10¹⁴ cations/cm²", "family": "thinner and thicker dipole layers between amorphous silica and largely crystalline hafnia", "design": {"dopant": "Sc", "codopant": null, "share": 50, "cations": 4}, "added_cations_1e14_per_cm2": {"Sc": 3.63}, "method": "Learned potentials made this structure. NEP89 quenched the two films, and PET-MAD relaxed them, and then, with every mass set to 25 u, melted the middle of the stack at 5000 K, held it at 3200 K for 4.5 ps, cooled it to 1400 K in 9 ps and then to 100 K, and relaxed it. r²SCAN at 500 eV (PAW, Γ point, dipole correction) then relaxed it for up to 12 steps, towards 0.12 eV/Å. Atoms tagged 0 stayed where the potentials put them, and those tagged 2 moved as one body. The undoped stacks' and crystalline oxides' values were calculated beforehand in the DFT code, with the same PAW files. A threshold shift is the vacuum step of a blank, which is the same stack with a layer of HfO₂, less this stack's. The blank's layer has as many cations as this one. What HSE06 adds to the blank is taken from a blank with eight. No cell was tested for whether bonds still join the silica to the hafnia.", "check_against_measurements": "At this dose the method failed its check. With La, Al and Y, mean shifts from the blank were 0.165 V off, where predicting no shift gives 0.166, though the three came out in the measured order. From the stack with no layer, which wasn't the check's zero, they were 0.05 V off. The measured values were interpolated or scaled from other doses, and the other elements and quantities are unchecked at this one. Measured with Sc alone, in other stacks: −0.05 V for a whole film of its oxide, with fixed charge taken out (Adachi et al., ECS Transactions 11(4), 157, 2007).", "limits": "There is no silicon channel, gate metal or fixed charge, and the layer was put at the interface by hand. The potentials have no explicit long-range electrostatics. PET-MAD's energies favour large dipoles more than r²SCAN's do, so it probably exaggerates differences between layers. The slab's free faces can set its gap. The melt's height is fixed by an assumed volume for each oxide, which the added thickness mostly repeats.", "note": "This is one small glass. Its step scatters from glass to glass by 0.6 to 1.2 V, depending on the layer, so only the mean of many is a prediction. A state's shares are as the DFT code divides it among the atoms, and another division would give other shares.", "zero_of_the_shifts": "The blank only adds HfO₂ to HfO₂, which should shift nothing, yet its vacuum step lies 0.21 ± 0.05 V from that of the stack with no layer, for an unknown cause. So the zero of these shifts is unsure by about that much, and those from the blank were mostly more negative than the measured ones. This layer's mean shift is negative from the blank and positive from the stack with no layer, so the calculation doesn't show which way it moves a threshold.", "threshold_shift_of_all_cells_V": {"mean": -0.007, "standard_error": 0.067, "cells": 128, "mean_from_the_stack_with_no_layer": 0.206}, "r2SCAN": {"vacuum_step_hafnia_less_silica_eV": -0.894, "slab_gap_eV": 4.122, "highest_filled_state_shares": {"O": 0.96, "Si": 0.0, "Hf": 0.04, "Sc": 0.0}, "lowest_empty_state_shares": {"O": 0.39, "Si": 0.0, "Hf": 0.49, "Sc": 0.11}, "threshold_shift_V": -0.278, "largest_force_left_eV_per_angstrom": 0.112, "dopants": {"Sc": {"effective_coordination_number": 4.83, "oxygen_bond_angstrom": 2.1, "share_of_its_oxygens_on_Si": 0.0, "share_of_its_oxygens_on_Hf": 1.0}}, "Si_O_Si_bridges": 45, "oxygens_on_one_Si": 6, "O_O_bonds": 0}, "structure_from_the_learned_potentials": {"cell_angstrom": [10.5, 10.5, 28.0], "elements": "O Si O Si O O O Si O O Si Si O O Si Si O Si O Si O O O O O O Si O O Si Si O Si O O O O O O O O O Si O Si Si Si Si O O O O O O O O Si Si O O O O Si Si O O Si O O O O Si O O Hf O Hf O O O O O O O Hf Hf O Hf O O O O O O O O O O O Hf O Hf O O O Hf Hf O Hf O Hf O O O O Hf O O O O O Hf Hf Hf O Hf O Hf O O O O O Hf Hf O Hf Hf Hf O Hf O Hf O O Sc O O O Sc Sc Sc O O", "tags": "1001101011100111000101100011100111001000000110010111100010001011001111101211211111111112221221112222222121112221222121212221111122212112222111221111111111", "positions_angstrom": [[6.593, 1.507, 12.3], [8.084, 5.656, 6.731], [2.458, 1.23, 7.928], [1.247, 1.068, 12.342], [4.01, 6.184, 10.12], [4.621, 7.228, 5.636], [2.601, 2.962, 9.932], [8.967, 0.831, 7.316], [3.42, 6.816, 12.768], [6.193, 8.347, 10.748], [3.073, 3.196, 11.438], [7.81, 8.662, 6.933], [7.625, 8.585, 8.566], [8.214, 6.645, 10.817], [2.931, 6.16, 11.369], [6.781, 9.397, 9.689], [8.011, 5.58, 8.36], [2.859, 3.557, 5.898], [8.404, 7.239, 6.404], [7.004, 7.316, 11.698], [5.014, 1.647, 7.374], [7.632, 8.054, 13.004], [9.103, 4.572, 12.839], [6.356, 9.006, 6.301], [0.539, 3.223, 8.096], [4.599, 8.04, 8.1], [6.037, 2.713, 11.315], [9.439, 4.415, 10.259], [3.051, 0.48, 15.177], [5.016, 5.669, 6.05], [3.93, 6.607, 8.526], [8.984, 2.136, 11.565], [1.227, 7.391, 9.34], [2.458, 4.654, 11.789], [9.648, 1.973, 6.367], [4.716, 5.544, 7.628], [0.793, 0.869, 10.755], [10.43, 6.488, 9.084], [6.643, 5.344, 5.966], [5.637, 10.237, 8.89], [2.336, 6.854, 8.284], [2.965, 3.714, 7.51], [6.07, 1.26, 8.521], [7.1, 3.912, 11.334], [4.84, 6.676, 13.546], [10.417, 3.417, 6.577], [4.815, 8.59, 6.57], [10.085, 9.329, 12.583], [9.85, 0.458, 8.61], [9.873, 9.245, 10.969], [8.869, 10.434, 12.969], [2.665, 1.842, 12.224], [1.694, 7.071, 10.868], [3.967, 4.629, 5.304], [7.546, 1.38, 7.874], [0.984, 8.976, 9.175], [8.031, 0.84, 11.878], [3.644, 0.997, 6.785], [3.87, 9.921, 6.355], [9.304, 4.615, 6.346], [4.636, 3.315, 11.769], [1.226, 3.705, 5.595], [9.019, 5.841, 9.609], [8.7, 3.748, 11.53], [8.76, 9.914, 6.528], [3.258, 1.998, 5.539], [0.112, 10.182, 9.827], [7.669, 10.493, 10.525], [5.891, 2.206, 9.795], [5.918, 6.323, 12.357], [0.662, 1.897, 13.638], [2.073, 2.758, 8.462], [0.334, 5.464, 14.872], [3.219, 9.146, 20.875], [10.22, 9.08, 17.741], [8.547, 7.987, 18.978], [1.467, 8.031, 21.16], [10.331, 4.34, 17.812], [6.594, 2.194, 16.743], [10.144, 1.733, 16.417], [2.117, 3.413, 16.286], [6.149, 7.648, 16.707], [6.263, 10.378, 17.799], [6.458, 10.428, 15.18], [2.802, 10.449, 18.872], [2.638, 8.944, 15.541], [3.581, 9.377, 17.248], [10.218, 0.118, 22.263], [8.466, 4.216, 22.689], [4.965, 4.215, 22.696], [4.993, 5.527, 14.662], [8.469, 1.41, 22.638], [1.47, 9.47, 22.687], [5.03, 4.497, 17.286], [9.05, 0.211, 18.228], [1.674, 8.436, 18.984], [10.217, 9.146, 20.874], [8.466, 9.468, 22.689], [4.967, 6.659, 22.639], [3.219, 5.366, 22.265], [10.214, 1.369, 20.678], [3.219, 0.115, 22.266], [1.464, 6.66, 22.632], [8.45, 2.809, 19.039], [1.463, 1.411, 22.636], [10.241, 2.041, 18.429], [7.026, 8.563, 14.905], [10.4, 6.943, 17.425], [6.718, 0.116, 22.265], [3.22, 3.896, 20.874], [8.466, 2.78, 21.163], [7.522, 5.187, 17.788], [6.713, 3.897, 20.876], [3.219, 1.369, 20.683], [4.968, 9.467, 22.692], [9.383, 6.191, 13.887], [6.712, 6.62, 20.683], [4.929, 2.884, 19.153], [6.715, 9.148, 20.873], [2.511, 5.333, 18.244], [10.217, 6.618, 20.679], [8.466, 8.031, 21.163], [6.716, 5.365, 22.267], [1.407, 1.715, 15.447], [0.991, 0.274, 18.387], [1.11, 5.422, 16.661], [1.572, 2.732, 19.075], [3.265, 3.481, 18.113], [1.47, 4.218, 22.689], [3.219, 6.619, 20.682], [4.971, 1.41, 22.641], [8.504, 9.091, 16.299], [8.469, 6.657, 22.633], [6.217, 5.727, 16.229], [6.688, 8.613, 18.409], [10.218, 3.894, 20.874], [4.967, 8.029, 21.164], [1.469, 2.78, 21.162], [10.218, 5.366, 22.262], [7.799, 6.388, 15.083], [6.642, 3.396, 18.296], [5.031, 8.118, 14.311], [4.966, 2.779, 21.166], [6.716, 1.371, 20.681], [3.508, 1.413, 17.673], [9.324, 5.838, 18.649], [0.866, 9.464, 16.067], [4.929, 7.99, 19.088], [2.514, 7.083, 16.326], [4.961, 0.665, 16.418], [3.155, 7.223, 18.34], [7.971, 0.608, 16.592], [10.19, 7.939, 13.35], [1.068, 10.021, 12.89]]}, "structure_after_r2SCAN": {"cell_angstrom": [10.5, 10.5, 28.0], "elements": "O Si O Si O O O Si O O Si Si O O Si Si O Si O Si O O O O O O Si O O Si Si O Si O O O O O O O O O Si O Si Si Si Si O O O O O O O O Si Si O O O O Si Si O O Si O O O O Si O O Hf O Hf O O O O O O O Hf Hf O Hf O O O O O O O O O O O Hf O Hf O O O Hf Hf O Hf O Hf O O O O Hf O O O O O Hf Hf Hf O Hf O Hf O O O O O Hf Hf O Hf Hf Hf O Hf O Hf O O Sc O O O Sc Sc Sc O O", "tags": "1001101011100111000101100011100111001000000110010111100010001011001111101211211111111112221221112222222121112221222121212221111122212112222111221111111111", "positions_angstrom": [[6.603, 1.512, 12.294], [8.084, 5.656, 6.731], [2.458, 1.23, 7.928], [1.283, 1.045, 12.296], [3.998, 6.149, 10.102], [4.621, 7.228, 5.636], [2.624, 2.944, 9.92], [8.967, 0.831, 7.316], [3.425, 6.759, 12.726], [6.186, 8.284, 10.704], [3.095, 3.173, 11.429], [7.81, 8.662, 6.933], [7.625, 8.585, 8.566], [8.252, 6.592, 10.801], [2.912, 6.119, 11.341], [6.764, 9.376, 9.686], [8.011, 5.58, 8.36], [2.859, 3.557, 5.898], [8.404, 7.239, 6.404], [7.013, 7.254, 11.641], [5.014, 1.647, 7.374], [7.66, 7.986, 12.933], [9.184, 4.489, 12.763], [6.356, 9.006, 6.301], [0.539, 3.223, 8.096], [4.599, 8.04, 8.1], [6.053, 2.714, 11.305], [9.457, 4.354, 10.182], [3.01, 0.362, 15.041], [5.016, 5.669, 6.05], [3.93, 6.607, 8.526], [8.997, 2.069, 11.497], [1.224, 7.39, 9.338], [2.437, 4.615, 11.762], [9.648, 1.973, 6.367], [4.716, 5.544, 7.628], [0.837, 0.861, 10.714], [10.43, 6.488, 9.084], [6.643, 5.344, 5.966], [5.637, 10.237, 8.89], [2.336, 6.854, 8.284], [2.965, 3.714, 7.51], [6.07, 1.26, 8.521], [7.141, 3.884, 11.303], [4.859, 6.57, 13.461], [10.417, 3.417, 6.577], [4.815, 8.59, 6.57], [10.077, 9.322, 12.561], [9.85, 0.458, 8.61], [9.857, 9.27, 10.948], [8.857, 10.41, 12.973], [2.714, 1.799, 12.192], [1.682, 7.048, 10.859], [3.967, 4.629, 5.304], [7.546, 1.38, 7.874], [0.984, 8.976, 9.175], [8.022, 0.811, 11.872], [3.644, 0.997, 6.785], [3.87, 9.921, 6.355], [9.304, 4.615, 6.346], [4.657, 3.333, 11.756], [1.226, 3.705, 5.595], [9.04, 5.803, 9.59], [8.74, 3.683, 11.466], [8.76, 9.914, 6.528], [3.258, 1.998, 5.539], [0.118, 10.186, 9.814], [7.636, 10.454, 10.542], [5.887, 2.202, 9.79], [5.93, 6.244, 12.263], [0.67, 1.881, 13.561], [2.073, 2.758, 8.462], [0.333, 5.469, 14.74], [3.159, 9.048, 20.734], [10.177, 8.97, 17.682], [8.499, 7.884, 18.855], [1.407, 7.934, 21.02], [10.285, 4.238, 17.67], [6.553, 2.087, 16.624], [10.098, 1.645, 16.301], [2.075, 3.323, 16.159], [6.118, 7.522, 16.602], [6.196, 10.266, 17.666], [6.442, 10.335, 15.063], [2.758, 10.368, 18.727], [2.535, 8.86, 15.418], [3.497, 9.266, 17.12], [10.158, 0.021, 22.122], [8.406, 4.119, 22.548], [4.905, 4.118, 22.556], [5.011, 5.388, 14.534], [8.409, 1.313, 22.497], [1.41, 9.373, 22.546], [4.991, 4.392, 17.161], [9.004, 0.124, 18.126], [1.607, 8.337, 18.853], [10.157, 9.049, 20.733], [8.406, 9.371, 22.548], [4.907, 6.561, 22.499], [3.159, 5.268, 22.124], [10.154, 1.271, 20.538], [3.159, 0.018, 22.125], [1.404, 6.563, 22.491], [8.395, 2.723, 18.907], [1.403, 1.314, 22.495], [10.192, 1.97, 18.304], [7.016, 8.471, 14.832], [10.369, 6.84, 17.332], [6.658, 0.019, 22.125], [3.16, 3.799, 20.734], [8.406, 2.683, 21.022], [7.486, 5.068, 17.668], [6.653, 3.8, 20.735], [3.159, 1.272, 20.542], [4.908, 9.37, 22.552], [9.373, 6.154, 13.764], [6.652, 6.522, 20.543], [4.868, 2.763, 19.015], [6.655, 9.05, 20.732], [2.48, 5.253, 18.1], [10.157, 6.521, 20.538], [8.406, 7.934, 21.022], [6.656, 5.268, 22.126], [1.383, 1.609, 15.375], [0.952, 0.197, 18.264], [1.076, 5.341, 16.54], [1.529, 2.649, 18.937], [3.223, 3.399, 17.981], [1.41, 4.121, 22.548], [3.159, 6.522, 20.541], [4.911, 1.312, 22.501], [8.446, 8.983, 16.249], [8.409, 6.56, 22.492], [6.217, 5.612, 16.113], [6.643, 8.518, 18.285], [10.158, 3.797, 20.733], [4.907, 7.932, 21.023], [1.409, 2.683, 21.021], [10.158, 5.269, 22.121], [7.802, 6.282, 14.973], [6.581, 3.287, 18.177], [5.08, 8.003, 14.208], [4.906, 2.682, 21.025], [6.656, 1.274, 20.541], [3.453, 1.322, 17.513], [9.279, 5.715, 18.531], [0.788, 9.384, 15.983], [4.871, 7.922, 18.954], [2.471, 6.994, 16.182], [4.933, 0.566, 16.272], [3.115, 7.151, 18.188], [7.941, 0.516, 16.489], [10.2, 7.923, 13.3], [1.068, 10.005, 12.849]]}, "run_times": ["melt and quench of 2 cells with the learned potential PET-MAD, 64 runs (154 atoms): 1,883 to 4,346 s each on 4 vCPUs (AMD EPYC, Intel Xeon).", "r²SCAN relaxation, 128 runs (154 atoms): 101 to 874 s each on 16 vCPUs (AMD EPYC, Intel Xeon).", "HSE06 single point, 4 runs (154 atoms): 328 to 434 s each on 16 vCPUs (AMD EPYC)."]}